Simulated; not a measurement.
{"material": "amorphous Hf₀.₇Al₀.₃O₁.₁₃N₀.₄₈ on monolayer MoTe₂", "family": "amorphous insulators on monolayer channels", "design": {"channel": "MoTe2", "host": "Hf", "guest": "Al", "share": 0.3, "nitrogen": 0.3}, "what": "one periodic stack of amorphous Hf₀.₇Al₀.₃O₁.₁₃N₀.₄₈ and monolayer MoTe₂, with two interfaces", "formula": "Al17Hf40Mo12H8N29O66Te24", "method": "A stack is periodic, with one perfect trigonal prismatic sheet of 12 formula units between the two faces of a film of the insulator. The film was melted and quenched alone by the learned potential PET-MAD, with every mass set to 25 u, and four hydrogens on each face, which extra anions balance (two H₂O in an oxide). Restraints kept it within 21 Å, the anions apart, and each hydrogen on an anion near its face. That potential, with D3's dispersion, laid the sheet on the film and set the stack's height. Then r²SCAN+rVV10 relaxed its atoms for up to about eight steps at Γ, and r²SCAN at one other k-point lined up the sheet and the film's middle by the potentials at their atoms. The insulator's edges are medians over 6 cells of the glass alone, which PET-MAD quenched and r²SCAN relaxed. They are from PBE0 with 1/ε∞ of exact exchange, in one snapshot of PET-MAD's zero-point and 300 K vibrations. The sheet is cut from the 2H crystal, as r²SCAN+rVV10 relaxes that. Its edges are the free sheet's in HSE06, each moved as spin–orbit coupling moves r²SCAN's. The code is our DFT code, but for the crystal, the spin–orbit shifts and the glass's ε∞, which are VASP's.", "check_against_measurements": {"summary": "This method failed its check, against 20 barriers for holes by photoemission on MoS₂ and WS₂ of one or more layers. A change of insulator was 1.31 eV off (root mean square), where 0.5 was allowed and predicting no change gives 1.28. The values were 1.0 eV off, and the worst, one each of TiO₂ and ZnO, 2.5 eV. Three changes of channel on silica were 0.95 eV off, against 0.57. Six conduction edges by internal photoemission were from 0.4 eV too low to 1.4 eV too high. These figures are from before hydrogen was tethered to the anions in the melt. The channel's gap, which the barrier for electrons subtracts, is unchecked, as are the density, the permittivity and the bonds.", "properties": {}}, "caveats": ["The barriers rest on the dipoles of the film's faces, which the potential and the assumed amount of hydrogen set, and the standard errors leave that out. The potential feels no long-range field, and nothing keeps a film unpolarised. So a stack's barriers are for the film's middle, between faces whose own can differ by 2 eV. An insulator that is grown on a sheet may meet it quite differently, and its screening of the sheet's gap isn't included.", "A stack has a gap if r²SCAN gives it over 0.3 eV at its one k-point. The others are averaged in, and the mean is unsound if they are the majority.", "By our own rule, a cell is partly crystallised if its cations' strongest Bragg peak is over half a perfect crystal's. Glassy ones have 0.15 to 0.4 of it, and some lie between.", "The hybrid's gaps of these glasses can miss those of real films by about 2 eV either way. Silica's is 9.9 eV against a measured 8.9 (Afanas'ev and Stesmans, 2000).", "The quick quench leaves defects in some films, such as molecules of water, or silicon with under four anions."], "this_stack": {"electron_barrier_ev": 1.741, "hole_barrier_ev": 1.461, "r2scan_gap_at_one_k_point_ev": 1.5}, "mean_of_all_stacks": {"electron_barrier_ev": 1.468, "hole_barrier_ev": 1.733, "percent_with_a_gap": 100.0}, "partly_crystallised": false, "strongest_bragg_peak_of_the_cations": 0.235, "closest_pair_across_without_hydrogen": {"atoms": "Te–O", "angstrom": 3.06}, "hydrogens_on_no_anion": 0, "oxygens_with_two_or_more_hydrogens": 0, "quench_ps": 14.4, "structure_from_learned_potential": {"lattice_angstrom": [[12.271, 0.0, 0.0], [-6.135, 10.627, 0.0], [0.0, 0.0, 24.861]], "sites_fractional": [["Mo", 0.1925, 0.6725, 0.0693], ["Te", 0.8598, 0.34, 0.9971], ["Te", 0.8603, 0.3378, 0.1427], ["Mo", 0.3596, 0.0052, 0.0679], ["Te", 0.0264, 0.6715, 0.9964], ["Te", 0.0284, 0.6744, 0.1422], ["Mo", 0.1907, 0.1714, 0.0677], ["Te", 0.8568, 0.8364, 0.9974], ["Te", 0.8607, 0.839, 0.1421], ["Mo", 0.3601, 0.508, 0.0698], ["Te", 0.0196, 0.1678, 0.9972], ["Te", 0.026, 0.1718, 0.1413], ["Mo", 0.5257, 0.838, 0.0696], ["Te", 0.1921, 0.5054, 0.9976], ["Te", 0.1916, 0.5057, 0.1415], ["Mo", 0.5296, 0.3382, 0.0714], ["Te", 0.1922, 0.0051, 0.9954], ["Te", 0.1924, 0.0061, 0.1392], ["Mo", 0.6923, 0.6726, 0.0711], ["Te", 0.3667, 0.3413, 0.9994], ["Te", 0.3561, 0.3378, 0.1402], ["Mo", 0.8574, 0.0035, 0.0699], ["Te", 0.5272, 0.6722, 0.9974], ["Te", 0.5249, 0.6721, 0.1428], ["Mo", 0.6943, 0.1723, 0.0694], ["Te", 0.36, 0.8378, 0.9965], ["Te", 0.3588, 0.8391, 0.1411], ["Mo", 0.8632, 0.5063, 0.0711], ["Te", 0.5283, 0.1736, 0.9971], ["Te", 0.5261, 0.1673, 0.1413], ["Mo", 0.0257, 0.838, 0.0686], ["Te", 0.697, 0.5068, 0.0011], ["Te", 0.6953, 0.5065, 0.1432], ["Mo", 0.0251, 0.3381, 0.0696], ["Te", 0.6913, 0.0042, 0.997], ["Te", 0.6923, 0.0048, 0.1417], ["O", 0.3241, 0.2367, 0.8249], ["Hf", 0.2441, 0.1281, 0.6462], ["Al", 0.8036, 0.1999, 0.4592], ["Hf", 0.3218, 0.2597, 0.5244], ["Al", 0.6879, 0.2109, 0.3449], ["Al", 0.354, 0.0496, 0.721], ["O", 0.1491, 0.362, 0.8044], ["Al", 0.4912, 0.6571, 0.5983], ["O", 0.1945, 0.3133, 0.375], ["O", 0.4444, 0.358, 0.3987], ["Hf", 0.6951, 0.6771, 0.3671], ["Hf", 0.9828, 0.7155, 0.4898], ["N", 0.6893, 0.8456, 0.5126], ["Hf", 0.4171, 0.9108, 0.623], ["O", 0.8767, 0.1451, 0.6117], ["Hf", 0.1266, 0.582, 0.6041], ["Hf", 0.5799, 0.977, 0.409], ["O", 0.1332, 0.5108, 0.3879], ["O", 0.7773, 0.5061, 0.7285], ["O", 0.817, 0.9097, 0.7158], ["O", 0.3195, 0.7892, 0.3282], ["O", 0.652, 0.8147, 0.4007], ["N", 0.5867, 0.0344, 0.8352], ["O", 0.8936, 0.6498, 0.8441], ["Al", 0.9332, 0.5343, 0.7175], ["Hf", 0.0515, 0.9924, 0.5234], ["Al", 0.2406, 0.3785, 0.6308], ["O", 0.7646, 0.056, 0.428], ["O", 0.0861, 0.096, 0.2977], ["O", 0.8552, 0.8519, 0.3607], ["N", 0.1999, 0.7082, 0.4502], ["Hf", 0.3668, 0.6715, 0.6962], ["O", 0.5382, 0.3249, 0.2414], ["O", 0.6714, 0.3978, 0.4519], ["N", 0.2973, 0.9807, 0.6525], ["O", 0.8065, 0.3566, 0.6575], ["O", 0.2386, 0.3118, 0.6965], ["N", 0.9952, 0.6041, 0.6509], ["O", 0.9102, 0.2569, 0.8526], ["N", 0.1572, 0.9055, 0.4911], ["O", 0.9582, 0.0905, 0.505], ["Hf", 0.031, 0.4342, 0.3218], ["Al", 0.2757, 0.4697, 0.5271], ["Al", 0.3025, 0.0119, 0.5365], ["O", 0.5386, 0.4472, 0.684], ["N", 0.2668, 0.7315, 0.6465], ["N", 0.0399, 0.0721, 0.8112], ["Hf", 0.6427, 0.8799, 0.6845], ["Hf", 0.0463, 0.2207, 0.851], ["O", 0.1131, 0.4229, 0.6503], ["Hf", 0.7108, 0.5121, 0.8152], ["N", 0.5469, 0.6907, 0.685], ["O", 0.0248, 0.8629, 0.6977], ["N", 0.4776, 0.8548, 0.7248], ["Hf", 0.6197, 0.2024, 0.8051], ["Hf", 0.1047, 0.7219, 0.8295], ["N", 0.853, 0.3369, 0.3492], ["O", 0.5688, 0.3417, 0.7734], ["O", 0.1843, 0.5379, 0.5316], ["O", 0.6605, 0.4085, 0.6119], ["Hf", 0.4208, 0.9047, 0.7937], ["Al", 0.9998, 0.9847, 0.3492], ["O", 0.7678, 0.1488, 0.5259], ["N", 0.172, 0.3164, 0.5625], ["O", 0.3948, 0.5821, 0.4052], ["O", 0.9323, 0.5633, 0.4395], ["N", 0.9778, 0.3138, 0.467], ["Hf", 0.8213, 0.926, 0.4426], ["O", 0.7001, 0.6475, 0.7782], ["Hf", 0.8595, 0.5089, 0.5904], ["O", 0.1764, 0.1359, 0.465], ["O", 0.3468, 0.541, 0.8825], ["Hf", 0.0671, 0.5295, 0.4718], ["O", 0.2411, 0.1063, 0.7361], ["O", 0.3451, 0.5453, 0.6276], ["N", 0.9338, 0.194, 0.7243], ["O", 0.4279, 0.6031, 0.5295], ["Hf", 0.2479, 0.0222, 0.4289], ["N", 0.3922, 0.9753, 0.416], ["O", 0.055, 0.0642, 0.6591], ["N", 0.5797, 0.0409, 0.3321], ["O", 0.0548, 0.5819, 0.2826], ["Hf", 0.5386, 0.7105, 0.4672], ["N", 0.636, 0.035, 0.6418], ["O", 0.2796, 0.3801, 0.4708], ["O", 0.9382, 0.4011, 0.5693], ["N", 0.5784, 0.4671, 0.875], ["O", 0.094, 0.3418, 0.2796], ["Hf", 0.6683, 0.6291, 0.7011], ["Hf", 0.5006, 0.3666, 0.313], ["O", 0.6322, 0.6067, 0.4442], ["Hf", 0.7803, 0.7562, 0.5592], ["N", 0.0642, 0.542, 0.855], ["O", 0.2562, 0.8922, 0.7527], ["Al", 0.6523, 0.506, 0.4919], ["Hf", 0.7116, 0.9924, 0.5723], ["O", 0.7989, 0.6005, 0.3545], ["Hf", 0.1367, 0.7957, 0.6884], ["N", 0.5605, 0.5585, 0.3132], ["Hf", 0.0872, 0.3734, 0.7289], ["Hf", 0.2998, 0.6825, 0.392], ["N", 0.2234, 0.0901, 0.568], ["N", 0.7975, 0.6019, 0.5324], ["O", 0.289, 0.0115, 0.2698], ["Hf", 0.7962, 0.1932, 0.6729], ["O", 0.4434, 0.2095, 0.6889], ["N", 0.4531, 0.8086, 0.446], ["Al", 0.9268, 0.4016, 0.83], ["N", 0.3836, 0.9237, 0.545], ["Al", 0.9183, 0.8778, 0.6534], ["O", 0.7686, 0.3737, 0.8323], ["O", 0.774, 0.8944, 0.6167], ["Hf", 0.7915, 0.4541, 0.3853], ["O", 0.9775, 0.0769, 0.3974], ["O", 0.6728, 0.2061, 0.731], ["Hf", 0.6419, 0.3436, 0.691], ["Hf", 0.9749, 0.2644, 0.5529], ["N", 0.6198, 0.315, 0.348], ["O", 0.6605, 0.1816, 0.4263], ["O", 0.0493, 0.6727, 0.7533], ["O", 0.4221, 0.466, 0.7847], ["N", 0.9051, 0.839, 0.4826], ["Hf", 0.3929, 0.9741, 0.3314], ["Hf", 0.1938, 0.0524, 0.8139], ["N", 0.2919, 0.7554, 0.835], ["Hf", 0.0805, 0.2267, 0.4425], ["O", 0.2422, 0.5605, 0.7495], ["Hf", 0.3954, 0.4167, 0.8602], ["Hf", 0.3898, 0.3157, 0.7447], ["O", 0.5091, 0.4086, 0.5281], ["Hf", 0.516, 0.2387, 0.4223], ["O", 0.5247, 0.8161, 0.6046], ["Al", 0.5341, 0.4378, 0.6021], ["O", 0.3087, 0.2682, 0.2921], ["Hf", 0.2373, 0.5715, 0.8335], ["O", 0.2008, 0.2944, 0.9008], ["O", 0.4335, 0.0856, 0.7848], ["O", 0.6006, 0.6057, 0.5915], ["O", 0.965, 0.8745, 0.5852], ["O", 0.3682, 0.134, 0.3567], ["Al", 0.164, 0.2643, 0.3057], ["Hf", 0.9794, 0.0612, 0.7314], ["Al", 0.3458, 0.4216, 0.405], ["O", 0.1414, 0.896, 0.8531], ["O", 0.9599, 0.4233, 0.7549], ["N", 0.0355, 0.6303, 0.5433], ["N", 0.3907, 0.1522, 0.4858], ["Al", 0.34, 0.8496, 0.4773], ["O", 0.3649, 0.3197, 0.6094], ["O", 0.1352, 0.9728, 0.3616], ["O", 0.8047, 0.7117, 0.647], ["Al", 0.2389, 0.0998, 0.3104], ["H", 0.2605, 0.9824, 0.2335], ["H", 0.5082, 0.5852, 0.2908], ["H", 0.4805, 0.3149, 0.213], ["H", 0.1282, 0.6645, 0.2839], ["H", 0.606, 0.4541, 0.912], ["H", 0.6444, 0.0162, 0.858], ["H", 0.8904, 0.7269, 0.8426], ["H", 0.2037, 0.3606, 0.9233]]}, "structure_after_r2scan": {"lattice_angstrom": [[12.271, 0.0, 0.0], [-6.135, 10.627, 0.0], [0.0, 0.0, 24.861]], "sites_fractional": [["Mo", 0.2001, 0.6775, 0.0685], ["Te", 0.8686, 0.3422, 0.9965], ["Te", 0.8677, 0.3398, 0.143], ["Mo", 0.37, 0.0083, 0.0668], ["Te", 0.0342, 0.6742, 0.9951], ["Te", 0.037, 0.6777, 0.1424], ["Mo", 0.1978, 0.1747, 0.0672], ["Te", 0.8642, 0.8385, 0.9962], ["Te", 0.8678, 0.8395, 0.1423], ["Mo", 0.3696, 0.5112, 0.0688], ["Te", 0.0253, 0.1686, 0.9972], ["Te", 0.033, 0.1722, 0.1418], ["Mo", 0.532, 0.8389, 0.0689], ["Te", 0.1986, 0.5073, 0.9981], ["Te", 0.2, 0.5092, 0.1408], ["Mo", 0.5367, 0.3387, 0.0701], ["Te", 0.1996, 0.0076, 0.9952], ["Te", 0.2006, 0.0077, 0.1375], ["Mo", 0.6998, 0.6757, 0.0701], ["Te", 0.3735, 0.3436, 0.9983], ["Te", 0.3647, 0.3407, 0.1391], ["Mo", 0.8654, 0.0041, 0.0699], ["Te", 0.5349, 0.6749, 0.9958], ["Te", 0.533, 0.6746, 0.1425], ["Mo", 0.7016, 0.1756, 0.0689], ["Te", 0.368, 0.8405, 0.9948], ["Te", 0.3669, 0.8427, 0.1408], ["Mo", 0.874, 0.5094, 0.0705], ["Te", 0.5373, 0.1764, 0.9952], ["Te", 0.5338, 0.17, 0.1413], ["Mo", 0.0314, 0.8381, 0.0678], ["Te", 0.7066, 0.5095, 0.0006], ["Te", 0.7036, 0.5083, 0.142], ["Mo", 0.031, 0.3379, 0.0697], ["Te", 0.6996, 0.0065, 0.9971], ["Te", 0.6992, 0.0066, 0.1413], ["O", 0.3221, 0.2341, 0.8252], ["Hf", 0.2418, 0.1323, 0.6457], ["Al", 0.8028, 0.199, 0.4593], ["Hf", 0.3234, 0.2617, 0.5242], ["Al", 0.6884, 0.2098, 0.3452], ["Al", 0.3503, 0.0515, 0.7208], ["O", 0.1484, 0.3592, 0.8039], ["Al", 0.4887, 0.6584, 0.6003], ["O", 0.1947, 0.3123, 0.3746], ["O", 0.4437, 0.356, 0.3999], ["Hf", 0.688, 0.6763, 0.367], ["Hf", 0.9827, 0.7155, 0.4903], ["N", 0.6877, 0.8453, 0.5129], ["Hf", 0.4148, 0.913, 0.6231], ["O", 0.8749, 0.1497, 0.6119], ["Hf", 0.1275, 0.5836, 0.6047], ["Hf", 0.5828, 0.9734, 0.408], ["O", 0.1314, 0.5085, 0.3887], ["O", 0.7773, 0.5059, 0.7289], ["O", 0.8117, 0.9053, 0.7159], ["O", 0.3204, 0.7901, 0.3299], ["O", 0.648, 0.8162, 0.4011], ["N", 0.5804, 0.0353, 0.8362], ["O", 0.8917, 0.6481, 0.8455], ["Al", 0.9323, 0.5315, 0.7174], ["Hf", 0.052, 0.993, 0.5242], ["Al", 0.2376, 0.3798, 0.63], ["O", 0.7667, 0.0569, 0.4272], ["O", 0.083, 0.0937, 0.2977], ["O", 0.8507, 0.8516, 0.3611], ["N", 0.1986, 0.707, 0.4509], ["Hf", 0.3643, 0.6733, 0.6975], ["O", 0.539, 0.3285, 0.2418], ["O", 0.6709, 0.3976, 0.4513], ["N", 0.2943, 0.9802, 0.6535], ["O", 0.8064, 0.358, 0.6576], ["O", 0.2353, 0.3122, 0.6954], ["N", 0.9961, 0.6044, 0.6512], ["O", 0.9098, 0.2541, 0.8516], ["N", 0.157, 0.906, 0.4912], ["O", 0.9597, 0.0927, 0.5061], ["Hf", 0.0302, 0.4326, 0.3226], ["Al", 0.2736, 0.4696, 0.5267], ["Al", 0.3034, 0.0137, 0.5368], ["O", 0.5387, 0.4498, 0.6845], ["N", 0.2658, 0.7342, 0.6477], ["N", 0.0412, 0.0677, 0.8112], ["Hf", 0.6401, 0.8817, 0.6858], ["Hf", 0.0447, 0.2162, 0.8497], ["O", 0.1038, 0.4161, 0.6483], ["Hf", 0.7102, 0.5129, 0.8153], ["N", 0.5443, 0.6919, 0.6833], ["O", 0.0206, 0.8642, 0.6983], ["N", 0.4747, 0.8548, 0.7266], ["Hf", 0.617, 0.2044, 0.8058], ["Hf", 0.1023, 0.7203, 0.8296], ["N", 0.8528, 0.3377, 0.3494], ["O", 0.5675, 0.3434, 0.7736], ["O", 0.1748, 0.5291, 0.5321], ["O", 0.6587, 0.4088, 0.6122], ["Hf", 0.4161, 0.9058, 0.7944], ["Al", 0.9967, 0.9826, 0.3492], ["O", 0.7652, 0.1457, 0.5255], ["N", 0.1721, 0.3145, 0.5617], ["O", 0.3927, 0.5815, 0.4071], ["O", 0.9304, 0.563, 0.4392], ["N", 0.9767, 0.313, 0.4666], ["Hf", 0.8209, 0.9254, 0.4425], ["O", 0.6956, 0.6451, 0.7781], ["Hf", 0.8579, 0.5094, 0.5908], ["O", 0.1768, 0.137, 0.4657], ["O", 0.3431, 0.5383, 0.8831], ["Hf", 0.0632, 0.5275, 0.4715], ["O", 0.2369, 0.1077, 0.7353], ["O", 0.3381, 0.5473, 0.6278], ["N", 0.9342, 0.188, 0.7254], ["O", 0.4241, 0.6051, 0.5307], ["Hf", 0.2467, 0.0233, 0.4295], ["N", 0.3935, 0.9797, 0.4162], ["O", 0.051, 0.0625, 0.6573], ["N", 0.5792, 0.0398, 0.3324], ["O", 0.0499, 0.5806, 0.2848], ["Hf", 0.5346, 0.7104, 0.4684], ["N", 0.6372, 0.0356, 0.6438], ["O", 0.2787, 0.3807, 0.4705], ["O", 0.9302, 0.4002, 0.5665], ["N", 0.575, 0.4642, 0.8748], ["O", 0.0924, 0.3412, 0.2798], ["Hf", 0.6673, 0.6315, 0.7009], ["Hf", 0.496, 0.3606, 0.3144], ["O", 0.6305, 0.6079, 0.4443], ["Hf", 0.7787, 0.7566, 0.5585], ["N", 0.0636, 0.54, 0.8534], ["O", 0.2482, 0.8963, 0.7555], ["Al", 0.652, 0.506, 0.4911], ["Hf", 0.7121, 0.993, 0.5731], ["O", 0.7915, 0.5997, 0.3549], ["Hf", 0.1323, 0.7958, 0.6889], ["N", 0.5472, 0.552, 0.3164], ["Hf", 0.0875, 0.368, 0.7278], ["Hf", 0.2972, 0.6803, 0.3928], ["N", 0.2246, 0.0909, 0.5684], ["N", 0.7968, 0.6022, 0.5317], ["O", 0.2845, 0.0067, 0.2706], ["Hf", 0.7975, 0.1953, 0.6749], ["O", 0.4412, 0.2109, 0.6892], ["N", 0.451, 0.8091, 0.4457], ["Al", 0.9256, 0.398, 0.8285], ["N", 0.3835, 0.9241, 0.545], ["Al", 0.9162, 0.8783, 0.6516], ["O", 0.7688, 0.3745, 0.8312], ["O", 0.7795, 0.898, 0.6161], ["Hf", 0.79, 0.4556, 0.3847], ["O", 0.9789, 0.0762, 0.3981], ["O", 0.6727, 0.2081, 0.7319], ["Hf", 0.6415, 0.3449, 0.6912], ["Hf", 0.9753, 0.2673, 0.5534], ["N", 0.6188, 0.3126, 0.3486], ["O", 0.6601, 0.1795, 0.426], ["O", 0.0472, 0.6711, 0.7532], ["O", 0.4179, 0.4645, 0.7856], ["N", 0.9055, 0.8413, 0.4827], ["Hf", 0.3928, 0.9742, 0.3317], ["Hf", 0.1953, 0.0475, 0.8133], ["N", 0.2882, 0.7521, 0.8333], ["Hf", 0.0809, 0.2267, 0.443], ["O", 0.2385, 0.556, 0.7482], ["Hf", 0.391, 0.4133, 0.8611], ["Hf", 0.3882, 0.3154, 0.7455], ["O", 0.5099, 0.4102, 0.528], ["Hf", 0.5168, 0.2352, 0.4232], ["O", 0.5259, 0.8194, 0.6052], ["Al", 0.5338, 0.4399, 0.6019], ["O", 0.3056, 0.2645, 0.2911], ["Hf", 0.236, 0.5687, 0.8324], ["O", 0.1981, 0.2929, 0.9007], ["O", 0.4307, 0.0878, 0.7844], ["O", 0.5977, 0.6068, 0.5912], ["O", 0.9657, 0.8707, 0.5844], ["O", 0.3674, 0.1348, 0.3557], ["Al", 0.1621, 0.2623, 0.3053], ["Hf", 0.9784, 0.0534, 0.7318], ["Al", 0.3463, 0.4215, 0.4048], ["O", 0.1392, 0.8936, 0.8555], ["O", 0.9582, 0.4184, 0.7533], ["N", 0.0346, 0.6313, 0.5444], ["N", 0.3905, 0.1536, 0.4861], ["Al", 0.3389, 0.8519, 0.4763], ["O", 0.3653, 0.3227, 0.6094], ["O", 0.1336, 0.9728, 0.3623], ["O", 0.8032, 0.7107, 0.6462], ["Al", 0.2355, 0.0972, 0.3104], ["H", 0.2548, 0.9752, 0.2348], ["H", 0.5139, 0.5803, 0.285], ["H", 0.4783, 0.3154, 0.2142], ["H", 0.1214, 0.6646, 0.2846], ["H", 0.6065, 0.4598, 0.9122], ["H", 0.6376, 0.0143, 0.858], ["H", 0.8903, 0.7264, 0.8474], ["H", 0.2, 0.3595, 0.9227]]}, "definitions": "The barrier for holes is the channel's valence edge less the insulator's, and that for electrons is the insulator's conduction edge less the channel's. By our own rule, the glass's valence edge passes over one filled level for every 20 anions, which in oxides usually puts it 0.2 to 0.7 eV under the highest, and with nitrogen can put it further. Its conduction edge passes over up to as many empty levels that are spread over fewer than ten atoms.", "run_times": ["r²SCAN and HSE06 on the channel in our DFT code, 2 runs (3 to 12 atoms): 17 to 235 s each on 16 vCPUs (AMD EPYC, Intel Xeon).", "melt, quench and vibrations of the glass with PET-MAD, 6 runs (107 atoms): 2,194 to 2,642 s each on 4 vCPUs (AMD EPYC).", "r²SCAN relaxation of the glass in our DFT code, 6 runs (107 atoms): 105 to 337 s each on 16 vCPUs (AMD EPYC, Intel Xeon).", "levels of the glass in our DFT code, once with HSE06 and twice with dielectric-dependent PBE0, 6 runs (107 atoms): 525 to 742 s each on 16 vCPUs (AMD EPYC, Intel Xeon).", "melt and quench of the film with PET-MAD, 16 runs (160 atoms): 1,606 to 3,348 s each on 4 vCPUs (AMD EPYC, Intel Xeon).", "relaxation of the sheet on the film with PET-MAD and D3, 16 runs (196 atoms): 418 to 802 s each on 4 vCPUs (AMD EPYC, Intel Xeon).", "r²SCAN+rVV10 relaxation of the stack in our DFT code, 16 runs (196 atoms): 125 to 817 s each on 16 vCPUs (AMD EPYC, Intel Xeon)."]}